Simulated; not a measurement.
{"material": "GaN/In₀.₀₆₂₅Al₀.₉₃₇₅N on Al₀.₄₃₇₅Ga₀.₅₆₂₅N(0001)", "family": "junctions of wurtzite nitrides and oxides", "design": {"substrate": "Al0.4375Ga0.5625N", "face": "0001", "first": "GaN", "second": "In0.0625Al0.9375N"}, "junction": "GaN/In₀.₀₆₂₅Al₀.₉₃₇₅N on Al₀.₄₃₇₅Ga₀.₅₆₂₅N(0001)", "substrate": "Al0.4375Ga0.5625N", "face": "0001", "method": "VASP. Each layer is strained to the substrate's lattice and relaxed in r²SCAN+rVV10. Its band edges are HSE06's, plus the shift that spin–orbit coupling gives the valence edge in r²SCAN. A superlattice of the two, relaxed in r²SCAN, lines them up. An alloy's conduction edge is the centre of its lowest unfolded valley.", "check_against_measurements": {"summary": "Against ten measured wurtzite junctions, all with GaN or ZnO as one side, changes in the barrier for holes were worse than predicting none. That comes from ScAlN on GaN, which missed a second-hand value (Jin et al., 2020, as quoted by Lonergan et al., 2026) by 0.79 eV. Our DFT code gives the same barrier within 0.01, and the cause is unchecked. Scandium was left out of these rules after that was seen. The other nine missed by 0.07 on average, where their measured barriers average only 0.11 and none is over 0.25, so they miss the bar too. Of four barriers for electrons, two came out at about half the measured value, and one at over twice it. Larger barriers are unchecked, and the gaps weren't scored.", "properties": {"barrier for electrons": {"bar": "missed, with only four measured junctions against the six needed, which were 0.18 eV off on barriers that average 0.33", "least_change_taken_as_resolved": "0.35 eV"}, "barrier for holes": {"bar": "missed, with an error in a change of 0.25 eV, or 0.09 without one junction with scandium, where predicting no change has 0.17 and the bar is half of that", "least_change_taken_as_resolved": "0.35 eV"}}, "failed": {"barrier for holes, counting one junction with scandium, which was then left out of the family": "an error in a change of 0.25 eV, against a bar of 0.09 and 0.17 for predicting no change"}}, "limits": "The atoms are at rest and the interfaces abrupt. Each layer is taken as coherent and uniform, whether or not it could be grown so. This method's gaps are mostly too small, by up to about 0.3 eV in cubic III–V compounds, 0.5 in cubic II–VI ones and 0.9 in ZnO, so it can close a narrow gap that is really open. On this polar face the layers' polarisation gives them fields. The barriers are the steps at the interfaces, without those. An alloy's small cell can split its top valence bands without any strain, which lifts its valence edge. The small cell also mixes the valleys, so the conduction edge can lie 0.3 eV above the cell's lowest level, and is then uncertain by about 0.1. The line-up is the mean over two cuts of the alloy's cell, of which the first is shown.", "definition": "A barrier is the step in energy that a carrier meets in passing from the first layer into the second, as the mean of the superlattice's two interfaces. For electrons it is the second layer's conduction edge less the first's, and for holes the first layer's valence edge less the second's.", "barriers_eV": {"HSE06": {"electrons": 0.957, "holes": 0.682}, "HSE06 with spin–orbit coupling": {"electrons": 0.957, "holes": 0.671}}, "alignment_as_calculated": "of type I, with both carriers in the first layer", "fields_along_0001_in_the_superlattices_layers_MV_per_cm": [-4.1, 4.6], "first_layer": {"material": "GaN", "cell": "four atoms", "unstrained_a_by_Vegards_law_A": 3.182, "mean_strain_in_plane_percent": -1.1, "strain_along_growth_axis_percent": 0.53, "mean_tensile_stress_in_plane_GPa": -5.2, "mean_bond_lengths_A": {"Ga–N": 1.936}, "band_gap_eV": {"HSE06": 3.284, "HSE06 with spin–orbit coupling": 3.282}, "HSE06_valleys_above_conduction_edge_eV": {"Γ": [0.0], "U": [2.09, 2.09, 2.09], "K": [2.89], "M": [3.23, 3.23, 3.23]}, "r2SCAN_splitting_of_top_two_valence_bands_eV": 0.005, "structure_before_relaxing": {"cell_A": [[3.147, 0.0, 0.0], [-1.574, 2.725, 0.0], [0.0, 0.0, 5.216]], "symbols": ["Ga", "N", "Ga", "N"], "positions_A": [[0.0, 1.817, 1.304], [0.0, 1.817, 3.26], [1.574, 0.908, 3.912], [1.574, 0.908, 0.652]]}, "structure_after_relaxing": {"cell_A": [[3.147, 0.0, 0.0], [-1.574, 2.725, 0.0], [0.0, 0.0, 5.208]], "symbols": ["Ga", "N", "Ga", "N"], "positions_A": [[0.0, 1.817, 1.305], [-0.0, 1.817, 3.252], [1.573, 0.908, 3.909], [1.574, 0.908, 0.648]]}}, "second_layer": {"material": "In0.0625Al0.9375N", "cell": "one special quasirandom structure of 32 atoms", "unstrained_a_by_Vegards_law_A": 3.129, "mean_strain_in_plane_percent": 0.58, "strain_along_growth_axis_percent": -0.21, "mean_tensile_stress_in_plane_GPa": 2.7, "mean_bond_lengths_A": {"Al–N": 1.901, "In–N": 2.088}, "band_gap_eV": {"HSE06": 4.924, "HSE06 with spin–orbit coupling": 4.91}, "HSE06_valleys_above_conduction_edge_eV": {"Γ": [0.0], "U": [1.15, 1.15, 1.15], "K": [1.37], "M": [1.96, 1.96, 1.96]}, "r2SCAN_splitting_of_top_two_valence_bands_by_strain_and_the_cells_low_symmetry_eV": 0.008, "structure_before_relaxing": {"cell_A": [[6.294, 0.0, 0.0], [-3.147, 5.451, 0.0], [0.0, 0.0, 10.0]], "symbols": ["In", "N", "Al", "N", "Al", "N", "Al", "N", "Al", "N", "Al", "N", "Al", "N", "Al", "N", "Al", "N", "Al", "N", "Al", "N", "Al", "N", "Al", "N", "Al", "N", "Al", "N", "Al", "N"], "positions_A": [[0.0, 1.817, 1.25], [0.0, 1.817, 3.125], [1.574, 0.908, 3.75], [1.574, 0.908, 0.625], [0.0, 1.817, 6.25], [0.0, 1.817, 8.125], [1.574, 0.908, 8.75], [1.574, 0.908, 5.625], [-1.574, 4.542, 1.25], [-1.574, 4.542, 3.125], [0.0, 3.634, 3.75], [0.0, 3.634, 0.625], [-1.574, 4.542, 6.25], [-1.574, 4.542, 8.125], [0.0, 3.634, 8.75], [0.0, 3.634, 5.625], [3.147, 1.817, 1.25], [3.147, 1.817, 3.125], [4.72, 0.908, 3.75], [4.72, 0.908, 0.625], [3.147, 1.817, 6.25], [3.147, 1.817, 8.125], [4.72, 0.908, 8.75], [4.72, 0.908, 5.625], [1.574, 4.542, 1.25], [1.574, 4.542, 3.125], [3.147, 3.634, 3.75], [3.147, 3.634, 0.625], [1.574, 4.542, 6.25], [1.574, 4.542, 8.125], [3.147, 3.634, 8.75], [3.147, 3.634, 5.625]]}, "structure_after_relaxing": {"cell_A": [[6.294, 0.0, 0.0], [-3.147, 5.451, 0.0], [0.0, 0.0, 10.013]], "symbols": ["In", "N", "Al", "N", "Al", "N", "Al", "N", "Al", "N", "Al", "N", "Al", "N", "Al", "N", "Al", "N", "Al", "N", "Al", "N", "Al", "N", "Al", "N", "Al", "N", "Al", "N", "Al", "N"], "positions_A": [[-0.0, 1.817, 1.248], [-0.0, 1.817, 3.371], [1.592, 0.898, 3.79], [1.698, 0.836, 0.566], [0.0, 1.817, 6.232], [-0.0, 1.817, 8.155], [1.591, 0.898, 8.697], [1.586, 0.901, 5.684], [-1.562, 4.549, 1.221], [-1.568, 4.546, 3.146], [-0.0, 3.655, 3.79], [0.0, 3.778, 0.566], [-1.582, 4.537, 6.244], [-1.587, 4.535, 8.131], [0.0, 3.654, 8.697], [-0.0, 3.648, 5.684], [3.147, 1.804, 1.221], [3.147, 1.81, 3.146], [4.702, 0.898, 3.79], [4.596, 0.836, 0.566], [3.147, 1.827, 6.244], [3.147, 1.832, 8.131], [4.703, 0.898, 8.697], [4.708, 0.901, 5.684], [1.562, 4.549, 1.221], [1.568, 4.546, 3.146], [3.147, 3.634, 3.724], [3.147, 3.634, 0.652], [1.582, 4.537, 6.244], [1.587, 4.535, 8.131], [3.147, 3.634, 8.74], [3.147, 3.634, 5.63]]}}, "superlattice_before_relaxing": {"cell_A": [[6.294, 0.0, 0.0], [-3.147, 5.451, 0.0], [0.0, 0.0, 30.644]], "symbols": ["Ga", "N", "Ga", "N", "Ga", "N", "Ga", "N", "Ga", "N", "Ga", "N", "Ga", "N", "Ga", "N", "Ga", "N", "Ga", "N", "Ga", "N", "Ga", "N", "Ga", "N", "Ga", "N", "Ga", "N", "Ga", "N", "Ga", "N", "Ga", "N", "Ga", "N", "Ga", "N", "Ga", "N", "Ga", "N", "Ga", "N", "Ga", "N", "In", "N", "Al", "N", "Al", "N", "Al", "N", "Al", "N", "Al", "N", "Al", "N", "Al", "N", "Al", "N", "Al", "N", "Al", "N", "Al", "N", "Al", "N", "Al", "N", "Al", "N", "Al", "N", "In", "N", "Al", "N", "Al", "N", "Al", "N", "Al", "N", "Al", "N", "Al", "N", "Al", "N"], "positions_A": [[0.0, 1.817, 1.305], [0.0, 1.817, 3.252], [1.573, 0.908, 3.909], [1.574, 0.908, 0.648], [0.0, 1.817, 6.513], [0.0, 1.817, 8.461], [1.573, 0.908, 9.117], [1.574, 0.908, 5.857], [0.0, 1.817, 11.722], [0.0, 1.817, 13.669], [1.573, 0.908, 14.326], [1.574, 0.908, 11.065], [-1.573, 4.542, 1.305], [-1.574, 4.542, 3.252], [-0.0, 3.634, 3.909], [-0.0, 3.634, 0.648], [-1.573, 4.542, 6.513], [-1.574, 4.542, 8.461], [-0.0, 3.634, 9.117], [-0.0, 3.634, 5.857], [-1.573, 4.542, 11.722], [-1.574, 4.542, 13.669], [-0.0, 3.634, 14.326], [-0.0, 3.634, 11.065], [3.147, 1.817, 1.305], [3.147, 1.817, 3.252], [4.72, 0.908, 3.909], [4.72, 0.908, 0.648], [3.147, 1.817, 6.513], [3.147, 1.817, 8.461], [4.72, 0.908, 9.117], [4.72, 0.908, 5.857], [3.147, 1.817, 11.722], [3.147, 1.817, 13.669], [4.72, 0.908, 14.326], [4.72, 0.908, 11.065], [1.574, 4.542, 1.305], [1.574, 4.542, 3.252], [3.147, 3.634, 3.909], [3.147, 3.634, 0.648], [1.574, 4.542, 6.513], [1.574, 4.542, 8.461], [3.147, 3.634, 9.117], [3.147, 3.634, 5.857], [1.574, 4.542, 11.722], [1.574, 4.542, 13.669], [3.147, 3.634, 14.326], [3.147, 3.634, 11.065], [-0.0, 1.817, 16.873], [-0.0, 1.817, 18.996], [1.592, 0.898, 19.415], [1.698, 0.836, 16.191], [-0.0, 1.817, 21.857], [-0.0, 1.817, 23.78], [1.591, 0.898, 24.322], [1.586, 0.901, 21.309], [-1.562, 4.549, 16.846], [-1.568, 4.546, 18.772], [-0.0, 3.655, 19.415], [-0.0, 3.778, 16.191], [-1.582, 4.537, 21.869], [-1.587, 4.535, 23.756], [-0.0, 3.654, 24.322], [0.0, 3.648, 21.309], [3.147, 1.804, 16.846], [3.147, 1.81, 18.772], [4.702, 0.898, 19.415], [4.596, 0.836, 16.191], [3.147, 1.827, 21.869], [3.147, 1.832, 23.756], [4.703, 0.898, 24.322], [4.708, 0.901, 21.309], [1.562, 4.549, 16.846], [1.568, 4.546, 18.772], [3.147, 3.634, 19.349], [3.147, 3.634, 16.277], [1.582, 4.537, 21.869], [1.587, 4.535, 23.756], [3.147, 3.634, 24.365], [3.147, 3.634, 21.255], [-0.0, 1.817, 26.886], [-0.0, 1.817, 29.009], [1.592, 0.898, 29.428], [1.698, 0.836, 26.204], [-1.562, 4.549, 26.859], [-1.568, 4.546, 28.784], [-0.0, 3.655, 29.428], [-0.0, 3.778, 26.204], [3.147, 1.804, 26.859], [3.147, 1.81, 28.784], [4.702, 0.898, 29.428], [4.596, 0.836, 26.204], [1.562, 4.549, 26.859], [1.568, 4.546, 28.784], [3.147, 3.634, 29.362], [3.147, 3.634, 26.289]]}, "superlattice_after_relaxing": {"cell_A": [[6.294, 0.0, 0.0], [-3.147, 5.451, 0.0], [0.0, 0.0, 30.644]], "symbols": ["Ga", "N", "Ga", "N", "Ga", "N", "Ga", "N", "Ga", "N", "Ga", "N", "Ga", "N", "Ga", "N", "Ga", "N", "Ga", "N", "Ga", "N", "Ga", "N", "Ga", "N", "Ga", "N", "Ga", "N", "Ga", "N", "Ga", "N", "Ga", "N", "Ga", "N", "Ga", "N", "Ga", "N", "Ga", "N", "Ga", "N", "Ga", "N", "In", "N", "Al", "N", "Al", "N", "Al", "N", "Al", "N", "Al", "N", "Al", "N", "Al", "N", "Al", "N", "Al", "N", "Al", "N", "Al", "N", "Al", "N", "Al", "N", "Al", "N", "Al", "N", "In", "N", "Al", "N", "Al", "N", "Al", "N", "Al", "N", "Al", "N", "Al", "N", "Al", "N"], "positions_A": [[0.0, 1.817, 1.282], [0.0, 1.817, 3.242], [1.571, 0.91, 3.897], [1.587, 0.9, 0.66], [0.0, 1.817, 6.498], [-0.0, 1.817, 8.451], [1.572, 0.909, 9.1], [1.573, 0.909, 5.851], [-0.0, 1.817, 11.712], [-0.0, 1.817, 13.68], [1.592, 0.898, 14.285], [1.571, 0.91, 11.054], [-1.579, 4.539, 1.313], [-1.577, 4.54, 3.262], [0.0, 3.631, 3.897], [0.0, 3.65, 0.66], [-1.571, 4.544, 6.499], [-1.571, 4.544, 8.452], [-0.0, 3.632, 9.1], [-0.0, 3.633, 5.851], [-1.579, 4.539, 11.689], [-1.584, 4.536, 13.637], [-0.0, 3.655, 14.285], [-0.0, 3.631, 11.054], [3.147, 1.823, 1.313], [3.147, 1.821, 3.262], [4.723, 0.91, 3.897], [4.707, 0.9, 0.66], [3.147, 1.814, 6.499], [3.147, 1.814, 8.452], [4.722, 0.909, 9.1], [4.721, 0.909, 5.851], [3.147, 1.823, 11.689], [3.147, 1.829, 13.637], [4.702, 0.898, 14.285], [4.723, 0.91, 11.054], [1.579, 4.539, 1.313], [1.577, 4.54, 3.262], [3.147, 3.634, 3.914], [3.147, 3.634, 0.621], [1.571, 4.544, 6.499], [1.571, 4.544, 8.452], [3.147, 3.634, 9.089], [3.147, 3.634, 5.863], [1.579, 4.539, 11.689], [1.584, 4.536, 13.637], [3.147, 3.634, 14.32], [3.147, 3.634, 11.037], [0.0, 1.817, 16.897], [0.0, 1.817, 19.011], [1.591, 0.898, 19.438], [1.701, 0.835, 16.224], [0.0, 1.817, 21.876], [0.0, 1.817, 23.785], [1.591, 0.898, 24.335], [1.586, 0.901, 21.319], [-1.563, 4.548, 16.877], [-1.568, 4.545, 18.789], [0.0, 3.654, 19.438], [-0.0, 3.781, 16.224], [-1.582, 4.538, 21.886], [-1.587, 4.535, 23.761], [0.0, 3.655, 24.335], [0.0, 3.648, 21.319], [3.147, 1.805, 16.877], [3.147, 1.811, 18.789], [4.703, 0.898, 19.438], [4.593, 0.835, 16.224], [3.147, 1.826, 21.886], [3.147, 1.832, 23.761], [4.703, 0.898, 24.335], [4.708, 0.901, 21.319], [1.563, 4.548, 16.877], [1.568, 4.545, 18.789], [3.147, 3.634, 19.374], [3.147, 3.634, 16.31], [1.582, 4.538, 21.886], [1.587, 4.535, 23.761], [3.147, 3.634, 24.377], [3.147, 3.634, 21.267], [0.0, 1.817, 26.891], [0.0, 1.817, 28.999], [1.592, 0.898, 29.425], [1.699, 0.836, 26.204], [-1.562, 4.549, 26.865], [-1.569, 4.545, 28.778], [0.0, 3.655, 29.425], [-0.0, 3.779, 26.204], [3.147, 1.804, 26.865], [3.147, 1.812, 28.778], [4.702, 0.898, 29.425], [4.595, 0.836, 26.204], [1.562, 4.549, 26.865], [1.569, 4.545, 28.778], [3.147, 3.634, 29.364], [3.147, 3.634, 26.288]]}, "run_times": ["r²SCAN+rVV10 relaxation of a strained layer in VASP, 2 runs (4 to 32 atoms): 118 to 1,009 s each on 16 vCPUs (AMD EPYC).", "r²SCAN and HSE06 levels of a strained layer in VASP, 2 runs (4 to 32 atoms): 337 to 920 s each on 16 vCPUs (AMD EPYC).", "r²SCAN levels of a strained layer, without and with spin–orbit coupling, in VASP, 2 runs (4 to 32 atoms): 89 to 338 s each on 16 vCPUs (AMD EPYC, Intel Xeon).", "r²SCAN relaxation of the superlattice in VASP, 2 runs (96 atoms): 1,907 to 2,152 s each on 60 vCPUs (AMD EPYC)."]}